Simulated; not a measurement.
{"formula": "Ge3Ir2S3", "space_group": "R-3", "property": "relaxed structure and formation energy", "method": {"name": "r²SCAN", "program": "dft", "known_error": "On compounds other than oxides and halides in our tests, it missed measured formation enthalpies by 0.06 eV per atom and volumes by 1.6% on average. Its competing phases and elements may have used any of our builds. Put on one zero, their energies agreed within 0.13 meV per atom in nine of ten, but about one magnetic run in fifty ended in another state."}, "notes": ["A learned potential took the relaxation's first steps, and DFT finished it. No distortion of lower symmetry was looked for, except any that an order of spins or orbitals brings, so the crystal may be unstable against one.", "The values with spin–orbit coupling rest on a further run, with no atom moved. All the others leave it out.", "The hull is built from a list of measured and predicted phases of these elements, in the same method. Most of those were relaxed by a learned potential and then loosely by DFT, which in a few left the potential's cell as it was.", "In our tests the cohesive energies of 22 transition metals missed by 0.4 eV per atom on average, and a compound carries its elements' errors in proportion.", "A label such as Ge1 counts that element's sites, in the structure's order.", "The gap in r²SCAN is typically 20 to 30% too narrow, by our tests."], "values": {"formation_energy_eV_per_atom": -0.591, "energy_above_hull_meV_per_atom": 0, "cohesive_energy_eV_per_atom": 4.93, "band_gap_eV": 1.19, "gap_is_direct": false, "least_direct_gap_eV": 1.37, "density_g_per_cm3": 8.01, "volume_Å3_per_atom": 18.09, "magnetic_order": "none", "formation_energy_with_spin_orbit_eV_per_atom": -0.582, "band_gap_with_spin_orbit_eV": 1.19, "least_direct_gap_with_spin_orbit_eV": 1.37, "dimensions_of_bonding": 3, "is_polar": false, "nearest_neighbours_Å": {"Ge–S": 2.37, "Ge–Ir": 2.38, "Ir–S": 2.4}, "neighbours": {"Ge1": "2 S at 2.37 and 2.57 Å and 2 Ir at 2.39 and 2.40 Å [2 more S at 3.21 to 3.29 Å]", "Ge2": "2 S at 2.37 and 2.57 Å and 2 Ir at 2.38 and 2.41 Å [1 more S at 3.21 Å]", "Ir1": "3 S at 2.40 Å and 3 Ge at 2.40 Å", "Ir2": "3 Ge (1 at 2.38, 1 at 2.39 and 1 at 2.41 Å) and 3 S (1 at 2.40, 1 at 2.43 and 1 at 2.44 Å)", "S1": "2 Ge at 2.37 and 2.57 Å and 2 Ir at 2.40 and 2.43 Å", "S2": "2 Ge at 2.37 and 2.57 Å and 2 Ir at 2.40 and 2.44 Å"}, "shortest_distances_of_other_pairs_Å": {"Ge–Ge": 3.24}, "lowest_mixture_of_other_formulas": [{"formula": "GeIrS", "space_group": "P2_1", "share_of_atoms": 0.75, "formation_energy_eV_per_atom": -0.548, "structure_is_from": "Alexandria"}, {"formula": "GeS2", "space_group": "P2_1/c", "share_of_atoms": 0.188, "formation_energy_eV_per_atom": -0.402, "structure_is_from": "the Materials Project"}, {"formula": "Ge", "share_of_atoms": 0.062}], "energy_above_that_mixture_meV_per_atom": -104}, "measured": ["Measured on IrGe1.5S1.5 (alloy, skutterudite-type): density 8.12 g/cm³ (298 K, X-ray diffraction)."], "structure": {"cell": {"a": 11.768, "c": 14.482}, "sites": [["Ge", "18f", 0.0168, 0.1781, 0.3399], ["Ge", "18f", 0.0588, 0.6, 0.6027], ["Ir", "6c", 0, 0, 0.2482], ["Ir", "18f", 0.0004, 0.4987, 0.7528], ["S", "18f", 0.0251, 0.1881, 0.8348], ["S", "18f", 0.0508, 0.596, 0.0958]], "relaxed_in": "r²SCAN", "before_relaxation": {"source": "a calculated one from the Open Quantum Materials Database", "space_group": "R-3", "cell": {"a": 11.838, "c": 14.556}, "sites": [["Ge", "18f", 0.0162, 0.1777, 0.3394], ["Ge", "18f", 0.0586, 0.6006, 0.6028], ["Ir", "6c", 0, 0, 0.2469], ["Ir", "18f", 0.0002, 0.4996, 0.7535], ["S", "18f", 0.0244, 0.188, 0.8347], ["S", "18f", 0.0507, 0.5961, 0.0961]]}}, "notes_on_the_results": {"notes": ["Through its 3 S, each Ir shares corners with 3 Ir (Ir–S–Ir 117°). That count leaves out Ge.", "The formation energy is relative to diamond Ge, fcc Ir and orthorhombic S₈.", "Learned potentials relaxed some other structures of this formula and put them higher, and DFT didn't calculate them. The nearest is in space group Pm-3, and is estimated to lie about 415 meV per atom higher.", "The relaxed crystal is itself among the listed phases, one from OQMD.", "No moments survive from a start with parallel spins.", "The band gap is indirect, from Γ to the zone-boundary point k = (0, 0, 1.5). The least direct gap lies at Γ. Here k is in the reciprocal axes of the conventional cell."]}, "run_times": {"relaxation_and_ground_state": ["The learned potential PET-MAD, first guess at the structure, which DFT may not use (32 atoms): 11 s on 4 vCPUs (Intel Xeon).", "r²SCAN single point, 3 runs (32 atoms): from 15 s (3×3×3 k-mesh) to 35 s (3×3×3 k-mesh, spin-polarised) on 4 vCPUs, summing to 84 s.", "r²SCAN relaxation (32 atoms, 3×3×3 k-mesh, 6 steps): 30 s on 4 vCPUs (Intel Xeon 6975P-C).", "r²SCAN single point with band energies, 2 runs (32 atoms, 3×3×3 k-mesh): 31 s (bands at 25 k-points) and 1.9 min (bands at 35 k-points) on 4 vCPUs.", "r²SCAN+SOC single point with band energies (32 atoms, 3×3×3 k-mesh, bands at 9 k-points): 2.6 min on 4 vCPUs (Intel Xeon Platinum 8488C).", "Together these used 28 vCPU-minutes."]}}